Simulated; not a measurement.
{"formula": "Rb2TlNpS4", "space_group": "P2/m", "property": "effective masses", "method": {"name": "r²SCAN+rVV10 without spin–orbit coupling or phonons, as the bare bands' conductivity masses, averaged over each edge's carriers at 300 K", "program": "The DFT code and BoltzTraP2 26.3.1", "known_error": "We have no test on magnets or on bands as narrow as its electrons', whose masses depend strongly on the functional, and whose real carriers often hop as small polarons."}, "notes": ["A carrier's mass is the harmonic mean over directions.", "The distance to the next band is the least at one k-point, among the states within 0.1 eV of the edge.", "The moments are held in their order, which a real crystal may have lost at 300 K. Another order, even of nearly the same energy, can halve or double a heavy mass.", "Values are capped at 50 mₑ. A heavier mass is only rough, and the interpolation's noise can make it far too light.", "In reality an actinide's 5f bands are much changed by spin–orbit coupling and by correlation, which are left out, so the figures for any edge that is made of them are only a rough guide.", "The remaining notes are on the crystal's structure and ground state.", "A partly filled 5f shell has several states in r²SCAN, and a calculation can end in one that is up to 0.1 eV per atom above the lowest, with another gap and another ranking of the magnetic orders.", "The ground state's moments on neptunium are the spins alone, without the orbital moments that spin–orbit coupling brings. The real moments on neptunium, and their order, may be quite different, or they may vanish.", "r²SCAN puts the filled 5f levels of neptunium too high and the empty ones too low, so the real gap may be much wider than r²SCAN's.", "r²SCAN+rVV10 can choose the wrong magnetic order, or give one to a crystal that really has none."], "caution": "Some of these results are doubtful; see the notes after them.", "values": {"electron_mass_mₑ": 4.2, "electron_masses_by_direction_mₑ": {"along b": 1.6, "at 3° from [10−1]": 13, "along [101]": "over 50"}, "electron_density_of_states_mass_mₑ": 4.7, "effective_density_of_conduction_states_at_300_K_per_cm3": 2.6e+20, "distance_to_the_next_conduction_band_of_its_spin_eV": 0.17, "hole_mass_mₑ": 1.3, "hole_masses_by_direction_mₑ": {"at 7° from a": 0.69, "along b": 1.5, "at 7° from the normal to the ab plane": 4.1}, "hole_density_of_states_mass_mₑ": 1.3, "effective_density_of_valence_states_at_300_K_per_cm3": 3.9e+19, "distance_to_the_next_valence_band_of_its_spin_eV": 0.04}, "structure": {"cell": {"a": 7.55, "b": 4.146, "c": 7.806, "beta": 107.72}, "sites": [["Rb", "1a", 0, 0, 0], ["Rb", "1e", 0.5, 0.5, 0], ["Tl", "1f", 0, 0.5, 0.5], ["Np", "1g", 0.5, 0, 0.5], ["S", "2m", 0.2825, 0, 0.6931], ["S", "2n", 0.2958, 0.5, 0.3054]], "relaxed_in": "r²SCAN+rVV10", "starting_structure": "a calculated one from the Alexandria database"}, "ground_state": {"method": "r²SCAN+rVV10", "program": "dft", "energy_above_hull_meV_per_atom": 70, "magnetic_order": "antiferromagnetic"}, "notes_on_the_results": {"notes": ["Electrons: 1.57 mₑ along b, 13.4 at 3° from [10−1] and 120 along [101], with a harmonic mean of 4.16. Their density-of-states mass, with all bands and valleys, is 4.72 mₑ. At the edge's own wavevector, the next band of its spin lies 0.44 eV higher. Among the states within 0.1 eV of the edge, that vertical distance falls to about 0.17 eV.", "HSE06 puts a band edge in another valley, so the masses may differ from these.", "The magnetic cell is twice as large as the crystal's primitive cell. That folds the bands, so the next band can be the same one, brought from another wavevector."]}, "run_times": {"this_property": ["r²SCAN+rVV10 single point with band energies, 5 runs (16 atoms, 84 k-points, spin-polarised): from 95 s (bands at 39 k-points) to 3.5 min (bands at 320 k-points) on 16 vCPUs (Intel Xeon), summing to 13 min.", "BoltzTraP2, band interpolation and Boltzmann transport (16 atoms, 10 bands, 527 irreducible k-points): 5 s on 4 vCPUs (AMD EPYC).", "Together these used 3.5 vCPU-hours."]}}